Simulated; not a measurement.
{"formula": "LiBiIn4S8", "space_group": "R3m", "property": "effective masses", "method": {"name": "r²SCAN without spin–orbit coupling or phonons, as the bare bands' conductivity masses, averaged over each edge's carriers at 300 K", "program": "The DFT code and BoltzTraP2 26.3.1"}, "notes": ["A carrier's mass is the harmonic mean over directions.", "The distance to the next band is the least at one k-point, among the states within 0.1 eV of the edge.", "Spin–orbit coupling on its heavy atoms can change the masses markedly.", "Coordinates of k are in the reciprocal axes of the conventional cell.", "The remaining notes are on the crystal's structure and ground state.", "Without spin–orbit coupling, the gap in r²SCAN of a compound of Pb, Bi or Po can be far wider than the real one, as it is in PbTe and Bi₂Te₃."], "caution": "Some of these results are doubtful; see the notes after them.", "values": {"electron_mass_mₑ": 0.17, "electron_masses_by_direction_mₑ": {"in the ab plane": 0.19, "along c": 0.16}, "electron_density_of_states_mass_mₑ": 0.17, "effective_density_of_conduction_states_at_300_K_per_cm3": 1.8e+18, "conduction_bottom_at": "Γ", "distance_to_the_next_conduction_band_eV": 1.02, "hole_mass_mₑ": 1.2, "hole_masses_by_direction_mₑ": {"in the ab plane": 1.6, "along c": 0.83}, "hole_density_of_states_mass_mₑ": 5.4, "effective_density_of_valence_states_at_300_K_per_cm3": 3.1e+20, "valence_top_at": "near k = (0.19, 0.28, 1.39)", "distance_to_the_next_valence_band_eV": 0.68}, "structure": {"cell": {"a": 7.738, "c": 19.134}, "sites": [["Li", "3a", 0, 0, 0], ["Bi", "3a", 0, 0, 0.368], ["In", "3a", 0, 0, 0.7507], ["In", "9b", 0.1585, 0.8415, 0.209], ["S", "3a", 0, 0, 0.1308], ["S", "3a", 0, 0, 0.6167], ["S", "9b", 0.1606, 0.8394, 0.4662], ["S", "9b", 0.1705, 0.8295, 0.9509]], "relaxed_in": "r²SCAN", "starting_structure": "a calculated one from the Alexandria database"}, "ground_state": {"method": "r²SCAN", "program": "dft", "energy_above_hull_meV_per_atom": 26, "magnetic_order": "none"}, "notes_on_the_results": {"notes": ["The gap of these bands, 0.37 eV, is well under HSE06's with spin–orbit coupling, 0.70, so a light band's mass is probably too light."], "on_the_method": {"known_error": "These bands' gap is far from HSE06's, which our tests don't cover, and a light band's mass can then be off by a factor of two or more."}}, "run_times": {"this_property": ["r²SCAN single point with band energies, 2 runs (14 atoms, 4×4×4 k-mesh): 14 s (bands at 1 k-point) and 23 s (bands at 28 k-points) on 4 vCPUs (Intel Xeon).", "r²SCAN single point with band energies, 5 runs (14 atoms, 4×4×4 k-mesh): from 10 s (bands at 256 k-points) to 40 s (bands at 320 k-points) on 16 vCPUs, summing to 88 s.", "BoltzTraP2, band interpolation and Boltzmann transport (14 atoms, 2 bands, 437 irreducible k-points): 10 s on 4 vCPUs (AMD EPYC).", "Together these used 27 vCPU-minutes."]}}